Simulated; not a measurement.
{"formula": "Cr6(P3O10)(P2O7)2", "space_group": "P2_1/m", "property": "band gap and magnetic moments under pressure", "method": {"name": "r²SCAN+U (U = 1 eV on Cr), from cells of slightly less and more volume with the shape and atoms relaxed, at 0 K", "program": "dft", "known_error": "In our tests of r²SCAN on nine mostly stiff crystals without moments, the gap's dE/d ln V was on average 1.0 eV from the measured one and its dE/dP 7 meV per GPa, though a soft crystal's error per GPa can be many times that, and those tests say nothing of a magnet's slopes."}, "notes": ["The remaining notes are on the crystal's structure and ground state.", "In our tests on oxides, the gap in r²SCAN with a U missed measured ones by 0.5 eV on average, and was about as often too wide as too narrow.", "r²SCAN+U can choose the wrong magnetic order, or give one to a crystal that really has none."], "caution": "Some of these results are doubtful; see the notes after them.", "structure": {"cell": {"a": 5.277, "b": 27.452, "c": 6.358, "beta": 106.69}, "sites": [["Cr", "4f", 0.1917, 0.1865, 0.3069], ["Cr", "4f", 0.1622, 0.5994, 0.0584], ["Cr", "4f", 0.2267, 0.0513, 0.7042], ["P", "2e", 0.6345, 0.25, 0.1283], ["P", "4f", 0.3304, 0.1723, 0.8428], ["P", "4f", 0.2744, 0.609, 0.6052], ["P", "4f", 0.3351, 0.0301, 0.2175], ["O", "2e", 0.445, 0.25, 0.2687], ["O", "2e", 0.9299, 0.25, 0.2434], ["O", "4f", 0.1435, 0.1732, 0.9861], ["O", "4f", 0.096, 0.6273, 0.7413], ["O", "4f", 0.1593, 0.0537, 1.0066], ["O", "4f", 0.1104, 0.5938, 0.3739], ["O", "4f", 0.2065, 0.194, 0.62], ["O", "4f", 0.2073, 0.0349, 0.398], ["O", "4f", 0.4117, 0.5214, 0.1762], ["O", "4f", 0.4621, 0.1231, 0.8394], ["O", "4f", 0.3877, 0.5589, 0.7254], ["O", "4f", 0.4153, 0.7051, 0.0295], ["O", "4f", 0.5039, 0.1423, 0.3964]], "relaxed_in": "r²SCAN+U (U = 1 eV on Cr)", "starting_structure": "a calculated one from the Materials Project"}, "values": {"gap_slope_with_pressure_meV_per_GPa": -1.6, "gap_slope_with_log_volume_eV": 0.14, "least_direct_gap_slope_with_log_volume_eV": 0.13, "log_moment_slope_with_log_volume": 0.09, "hydrostatic_bulk_modulus_GPa": 86.1}, "ground_state": {"method": "r²SCAN+U", "program": "dft", "energy_above_hull_meV_per_atom": 54, "band_gap_eV": 0.2, "magnetic_order": "antiferromagnetic"}, "notes_on_the_results": {"notes": ["With 1% less and more volume (steps of 0.01 in ln V), and the shape and atoms relaxed, in the same magnetic order, the pressure changes by +0.91 and −0.81 GPa, which is a bulk modulus of 86.1 GPa. Each 1% of volume changes a by 0.34%, b by 0.51% and c by 0.16%, and the angles too.", "The r²SCAN+U gap changes by −1 meV when squeezed and by +1 meV when stretched, so dE/d ln V is 0.14 eV and dE/dP is −1.6 meV per GPa.", "The gap stays direct, so the least direct gap has nearly the same slope.", "The integral of the spin density's size, which is 0.63 μB per atom, changes by −0.09% when squeezed and by +0.09% when stretched, so d ln m/d ln V is 0.09.", "Its elastic constants didn't settle whether the structure is mechanically stable, and these results are for it with its symmetry kept.", "A slope of under 1 eV in the volume is within the method's error, so even its sign is unsure.", "The remaining notes are on the crystal's structure and ground state.", "The crystal's relaxation moved far from the starting structure."]}, "run_times": {"this_property": ["r²SCAN+U relaxation in a fixed cell, 9 runs (148 atoms, 24 k-points, spin-polarised): from 3.8 min (2 steps) to 16 min (8 steps) on 16 vCPUs, summing to 65 min.", "r²SCAN+U single point with band energies, 3 runs (148 atoms, 24 k-points, bands at 73 k-points, spin-polarised): 8.9 to 18 min each on 16 vCPUs (Intel Xeon), summing to 40 min.", "Together these used 28 vCPU-hours."]}}